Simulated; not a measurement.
{"formula": "BaCaPt2Ga4", "space_group": "Amm2", "property": "relaxed structure and formation energy", "method": {"name": "r²SCAN", "program": "our DFT code", "known_error": "On alloys and other crystals with few anions or none in our tests, it missed measured formation enthalpies by 0.05 eV per atom and volumes by 1.5% on average. Its competing phases and elements may have used any of our builds. Put on one zero, their energies agreed within 0.13 meV per atom in nine of ten, but about one magnetic run in fifty ended in another state."}, "notes": ["A learned potential took the relaxation's first steps, and DFT finished it. No distortion of lower symmetry was looked for, except any that an order of spins or orbitals brings, so the crystal may be unstable against one.", "The values with spin–orbit coupling rest on a further run, with no atom moved. All the others leave it out. In our tests on six compounds, our DFT code and VASP differed by 0.01 eV per atom on average in the coupling's effect on the formation energy.", "The hull is built from a list of measured and predicted phases of these elements, in the same method. Most of those were relaxed by a learned potential and then loosely by DFT, which in a few left the potential's cell as it was.", "In our tests the cohesive energies of 22 transition metals missed by 0.4 eV per atom on average, and a compound carries its elements' errors in proportion.", "The states at the Fermi level are averaged over about 0.1 eV.", "A label such as Pt1 counts that element's sites, in the structure's order.", "The formation energy is relative to bcc Ba, fcc Ca, fcc Pt and α-Ga.", "Our list of phases has no other structure of this formula, so none was compared."], "structure": {"cell": {"a": 7.438, "b": 4.191, "c": 11.241}, "sites": [["Ba", "2a", 0, 0, 0], ["Ca", "2b", 0.5, 0, 0.1053], ["Pt", "2a", 0, 0, 0.2733], ["Pt", "2b", 0.5, 0, 0.8332], ["Ga", "4c", 0.2019, 0, 0.7206], ["Ga", "4c", 0.3142, 0, 0.379]], "relaxed_in": "r²SCAN", "before_relaxation": {"source": "a calculated one from the Open Quantum Materials Database", "space_group": "Amm2", "cell": {"a": 7.414, "b": 4.258, "c": 11.198}, "sites": [["Ba", "2a", 0, 0, 0], ["Ca", "2b", 0.5, 0, 0.1167], ["Pt", "2a", 0, 0, 0.2762], ["Pt", "2b", 0.5, 0, 0.8406], ["Ga", "4c", 0.2023, 0, 0.719], ["Ga", "4c", 0.3143, 0, 0.3916]]}}, "values": {"formation_energy_eV_per_atom": -0.773, "energy_above_hull_meV_per_atom": 54, "cohesive_energy_eV_per_atom": 4.13, "band_gap_eV": 0.0, "states_at_fermi_level_per_eV_per_atom": 0.43, "unenhanced_sommerfeld_coefficient_mJ_per_K2_per_mol_of_atoms": 1.01, "density_g_per_cm3": 8.02, "volume_Å3_per_atom": 21.9, "magnetic_order": "none", "formation_energy_with_spin_orbit_eV_per_atom": -0.763, "band_gap_with_spin_orbit_eV": 0.0, "states_at_fermi_level_with_spin_orbit_per_eV_per_atom": 0.41, "dimensions_of_bonding": 3, "is_polar": true, "nearest_neighbours_Å": {"Pt–Ga": 2.55, "Ca–Pt": 3.06, "Ba–Pt": 3.07}, "neighbours": {"Ba": "3 Pt (1 at 3.07 and 2 at 3.30 Å), 10 Ga (4 at 3.42, 2 at 3.48 and 4 at 3.58 Å) and 2 Ca at 3.90 Å", "Ca": "3 Pt (1 at 3.06 and 2 at 3.31 Å), 10 Ga (4 at 3.32, 2 at 3.37 and 4 at 3.57 Å) and 2 Ba at 3.90 Å", "Pt1": "6 Ga (2 at 2.62 and 4 at 2.65 Å) and 3 Ba (1 at 3.07 and 2 at 3.30 Å)", "Pt2": "6 Ga (2 at 2.55 and 4 at 2.56 Å) and 3 Ca (1 at 3.06 and 2 at 3.31 Å)", "Ga1": "3 Pt (1 at 2.55 and 2 at 2.65 Å), 3 Ga (2 at 2.87 and 1 at 3.00 Å), 2 Ca at 3.32 Å and 3 Ba (1 at 3.48 and 2 at 3.58 Å)", "Ga2": "3 Pt (2 at 2.56 and 1 at 2.62 Å), 3 Ga (1 at 2.76 and 2 at 2.87 Å), 3 Ca (1 at 3.37 and 2 at 3.57 Å) and 2 Ba at 3.42 Å"}, "lowest_mixture_of_other_formulas": [{"formula": "Ca2Pt3Ga5", "space_group": "Ibam", "share_of_atoms": 0.625, "formation_energy_eV_per_atom": -0.875, "structure_is_by_analogy": true}, {"formula": "BaGa2", "space_group": "P6/mmm", "share_of_atoms": 0.188, "formation_energy_eV_per_atom": -0.577, "structure_is_from": "the Materials Project"}, {"formula": "BaPtGa", "space_group": "P2_13", "share_of_atoms": 0.188, "formation_energy_eV_per_atom": -0.92, "structure_is_from": "OQMD"}], "energy_above_that_mixture_meV_per_atom": 54}, "notes_on_the_results": {"notes": ["No moments survive from a start with parallel spins."]}, "run_times": {"relaxation_and_ground_state": ["The learned potential PET-MAD, first guess at the structure, which DFT may not use (8 atoms): 13 s on 4 vCPUs (AMD EPYC).", "Our DFT code, r²SCAN single point, 4 runs (8 atoms): from 15 s (48 k-points, spin-polarised) to 32 s (540 k-points) on 4 vCPUs (AMD EPYC), summing to 81 s.", "Our DFT code, r²SCAN relaxation, 2 runs (8 atoms): 13 s (240 k-points, 6 steps) and 19 s (540 k-points, 5 steps) on 16 vCPUs (AMD EPYC).", "Our DFT code, r²SCAN single point with band energies (8 atoms, 300 k-points, bands at 244 k-points): 20 s on 16 vCPUs (AMD EPYC).", "Our DFT code, r²SCAN single point with density of states (8 atoms, 108 k-points, 864-point k-mesh for the density of states): 41 s on 4 vCPUs (AMD EPYC).", "Our DFT code, r²SCAN+SOC single point with density of states (8 atoms, 108 k-points, 864-point k-mesh for the density of states): 39 s on 16 vCPUs (AMD EPYC).", "Together these used 33 vCPU-minutes."]}}